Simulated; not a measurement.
{"formula": "C13H19ClO4", "space_group": "P2_1", "property": "refractive index and optical absorption", "method": {"name": "r²SCAN+rVV10 by independent particles, moved to HSE06's gap, without excitons, local fields, phonons or spin–orbit coupling", "program": "dft", "known_error": "In our tests on three crystals of molecules or rare-gas atoms the refractive index was 6 to 9% too high, partly because their relaxed cells are denser than the measured ones."}, "notes": ["The onsets rest on HSE06's gap, which is too narrow in such crystals, and leave out excitons, which lower a real edge and so take back much of that error, or reverse it. In our two tests, that gap lay 0.3 and 0.4 eV above the measured edge of absorption.", "Coordinates of k are in the reciprocal axes of the conventional cell.", "The remaining notes are on the crystal's structure and ground state.", "In a crystal of molecules, the gap in r²SCAN+rVV10 was typically 35 to 45% narrower than by G₀W₀ in our tests."], "values": {"refractive_index_at_long_wavelengths": 1.61, "electronic_permittivity": 2.59, "refractive_index_at_589_nm": 1.62, "refractive_index_at_589_nm_by_polarisation": {"at 25° from c": 1.59, "at 24° from a": 1.62, "along b": 1.66}, "birefringence_at_long_wavelengths": 0.058, "birefringence_at_589_nm": 0.065, "abbe_number": 58, "onset_of_direct_absorption_at_1_per_μm_eV": 5.81, "onset_above_band_gap_eV": 0.01, "onset_of_direct_absorption_at_10_per_μm_eV": 6.13, "direct_absorption_at_589_nm_per_μm": 0, "efficiency_of_an_ideal_solar_cell_0.5_μm_thick_by_direct_absorption_percent": 0.0}, "structure": {"cell": {"a": 5.385, "b": 9.364, "c": 12.711, "beta": 90.83}, "sites": [["C", "2a", 0.0105, 0, 0.2386], ["C", "2a", 0.0292, 0.4098, 0.8565], ["C", "2a", 0.0371, 0.9109, 0.3386], ["C", "2a", 0.1617, 0.2899, 0.8524], ["C", "2a", 0.1826, 0.3851, 0.4209], ["C", "2a", 0.1701, 0.2994, 0.6521], ["C", "2a", 0.2195, 0.2022, 0.9481], ["C", "2a", 0.229, 0.4642, 0.5234], ["C", "2a", 0.2591, 0.8549, 0.8181], ["C", "2a", 0.2789, 0.2367, 0.7536], ["C", "2a", 0.334, 0.0083, 0.8375], ["C", "2a", 0.3772, 0.5993, 0.5095], ["C", "2a", 0.3876, 0.5239, 0.1435], ["H", "2a", 0.0469, 0.9467, 0.0695], ["H", "2a", 0.0986, 0.2806, 0.4341], ["H", "2a", 0.0578, 0.448, 0.3709], ["H", "2a", 0.0917, 0.2257, 1.0116], ["H", "2a", 0.1037, 0.2097, 0.6037], ["H", "2a", 0.0579, 0.8474, 0.8098], ["H", "2a", 0.1379, 0.5782, 0.7517], ["H", "2a", 0.2216, 0.8624, 0.3408], ["H", "2a", 0.358, 0.3697, 0.3805], ["H", "2a", 0.2883, 0.4838, 0.2115], ["H", "2a", 0.2906, 0.6677, 0.4501], ["H", "2a", 0.3215, 0.7879, 0.8835], ["H", "2a", 0.3316, 0.462, 0.0744], ["H", "2a", 0.3282, 0.6338, 0.1305], ["H", "2a", 0.344, 0.8168, 0.746], ["H", "2a", 0.4083, 0.2259, 0.9773], ["H", "2a", 0.3904, 0.6572, 0.5837], ["H", "2a", 0.4774, 0.2649, 0.7557], ["H", "2a", 0.4356, 0.0726, 0.5157], ["O", "2a", -0.0085, 0.4959, 0.5702], ["O", "2a", 0.1961, 0.0536, 0.9263], ["O", "2a", 0.2529, 0.0847, 0.7462], ["O", "2a", 0.3559, 0.3773, 0.5986], ["Cl", "2a", 0.2884, 0.1074, 0.2222]], "relaxed_in": "r²SCAN+rVV10", "starting_structure": "a measured one from the Crystallography Open Database"}, "ground_state": {"method": "r²SCAN+rVV10", "program": "dft", "energy_above_hull_meV_per_atom": 201, "magnetic_order": "none"}, "notes_on_the_results": {"notes": ["Every transition is moved up by 1.20 eV, which makes the least direct gap 5.80 eV, as in HSE06. That is also its band gap.", "The transition across r²SCAN+rVV10's least direct gap, at the zone-boundary point k = (0.5, 0, 0), is weak: its Kane energy 2|p|²/m is 0.15 eV, as a mean over polarisations. The first transition at that point whose mean Kane energy is 1 eV or more lies 2.87 eV higher.", "Some polarisation reaches 1 per μm at 5.80 eV, and at 6.06 eV all of them do, a spread of 0.26 eV. The first polarisation lies at 20° from a and the last at 24° from c, 86° apart.", "Up to 13 eV, the mean ε₂, smoothed by 0.1 eV, has peaks of 1.1 at 6.3 eV and 1.3 at 6.8 eV.", "The remaining notes are on the crystal's structure and ground state.", "Its volume ends 7% smaller than in the measured structure from which it began. The calculation leaves out thermal and zero-point expansion."]}, "run_times": {"this_property": ["HSE06 single point with band energies (74 atoms, 8 k-points, bands at 5 k-points): 54 s on 16 vCPUs (AMD EPYC).", "r²SCAN+rVV10 single point with independent-particle optics (74 atoms, 36 k-points, 18-point k-mesh for the optics, 267 bands, k·p interpolation between the k-points): 43 s on 16 vCPUs (AMD EPYC).", "r²SCAN+rVV10 single point with independent-particle optics (74 atoms, 36 k-points, 1 k-point for the optics, 114 empty bands): 40 s on 16 vCPUs (AMD EPYC).", "Together these used 37 vCPU-minutes."]}}